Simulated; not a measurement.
{"step": "Al(EtCp)* → Al* + (EtCp)*", "abbreviations": {"EtCp": "ethylcyclopentadienyl, C7H9"}, "face": "CoAl(110)", "about": "Part of a network of reactions for the thermal atomic layer deposition of CoAl on itself. The slab was cut from the crystal at rev-vdW-DF2's lattice (a = 2.839 Å), and is 6.2 Å thick, with its lowest 50% of atoms held and Al and Co outermost. It's the face that NiAl and RhAl have lowest in rev-vdW-DF2, and its surface energy is 5% above that of CoAl's own lowest, (210), at the middle of the film's range of chemical potentials. In rev-vdW-DF2's tests of this slab with Cl, CO and an adatom, a finer k-mesh than the energies' moved an energy of adsorption by up to 0.02 eV (0.8%), a wider cell (where the site was the same) by 0.006 eV (0.3%), and more held layers by 0.04 eV (1.9%), where the percentages are of those energies' mean size. The clean slab has no moment in rev-vdW-DF2, but r²SCAN+rVV10 has a magnetic state that is 41 meV an atom lower, which isn't used.", "method": "Plane-wave PAW DFT in our DFT code. rev-vdW-DF2 made the structures and vibrations, from starts that learned potentials proposed, and r²SCAN+rVV10, optB88-vdW and RPBE are single points on those structures. optB88-vdW is close kin to rev-vdW-DF2, so their agreement shows little, and RPBE has no dispersion, so it binds large fragments too weakly. A star marks what is adsorbed. Each fragment is alone in its cell on a clean face, where a film that grows is crowded and rough. Energies are electronic, with no zero-point energy unless they say so. The slab is Al32Co32, with its lowest 32 atoms held, in a cell of 0.91 nm² by 25 Å, with a dipole correction. Its k-mesh is 2×2 shifted for structures and 3×3 shifted for energies, which are extrapolated from a Gaussian smearing of 0.2 eV. Each energy had a search for lower electronic states. rev-vdW-DF2's also tested for a magnet, and the other methods have spin only where it found one. Wavenumbers are with the slab held still, so by the reduced mass the stretch of a bond to one of its atoms is too low, by up to about half where that atom is much the lighter. Reactants and products are each at their lowest found, and apart, from runs that aren't among those timed here. Free molecules and solids were relaxed in rev-vdW-DF2 too, in cells and meshes of their own, and each method has one cutoff for them and the slab. Atoms count as bonded within 1.22 times the sum of their covalent radii plus 0.1 Å, and hollows of different stacking aren't told apart.", "search": "The learned potential PET-MAD began 32 scans, and refined the lowest, which it also tried at 24 other places. Another learned potential climbed from 32 copies of the lowest tops. DFT tried 2 of the lowest paths, and a lower one may exist. Moves between sites and conformers are taken to be faster than the step. One calculator jumped between all these structures, which is the likely cause of any warning on its trajectory's energy.", "known_errors": ["Against 15 barriers of small molecules on Ru, Rh, Ir and NiAl, derived from measurements (three are those of functionals that match molecular beams, one of them RPBE), the mean absolute error was 0.41 eV (46% of the mean size) in rev-vdW-DF2, 0.50 (55%) in r²SCAN+rVV10, 0.35 (39%) in optB88-vdW and 0.16 (18%) in RPBE. On average rev-vdW-DF2 put the 7 from the gas 0.56 eV (77%) too low, the 5 splittings on the surface 0.29 eV (31%) too low and the 3 recombinations 0.28 eV (22%) too high. In rev-vdW-DF2, 29 differences between them of over 0.2 eV (0.87 on average) were 58% off, and 86% had the right sign. So rev-vdW-DF2 missed our pass mark (0.2 eV and 25%, with differences under 50% off and 85% right in sign). RPBE met it. Trends between faces are barely tested. No measured case had a halogen, a precursor or a large ligand, or was on Mo or a silicide.", "In all 26 whole reactions that were checked against tabulated enthalpies (of metal halides, carbonyls and RuO₄), all four methods put the way from the gaseous precursor to the film too far uphill, by a mean 1.6 to 1.9 eV a molecule (47% to 57% of the mean size). Their spread doesn't show this error, and how it's shared among the steps is unknown.", "A random 162 steps were searched again on PET-MAD alone, about three times as hard and from another seed. In rev-vdW-DF2 its top was over 0.1 eV lower (about 14% of a typical barrier) in 24, and that much higher in 11. Only 10 of the lower ones were converged saddles that lead to the products, and those were at most 0.5 eV lower.", "As a test of the program alone, VASP made r²SCAN+rVV10 single points on the same structures for 1099 steps of smaller fragments without spin. Its barriers differed from our DFT code's by a mean 0.004 eV (0.6% of their mean size), and by at most 0.03."], "outcome": "The top is a saddle that was converged on DFT's forces, with a negative curvature along its mode. DFT relaxations from its two sides gave the structures before and after it. Those could stop at 0.05 eV/Å, so either may be a shelf and no true minimum. It's the highest point of a path of several stages, not all of which DFT followed.", "top_above_the_reactants_eV": {"rev-vdW-DF2": 0.97, "r²SCAN+rVV10": 1.08, "optB88-vdW": 1.04, "RPBE": 1.6, "range": "0.63 eV, 54% of their mean size (0.11 eV without RPBE)"}, "top_above_the_free_molecule_eV": {"rev-vdW-DF2": -2.24, "r²SCAN+rVV10": -2.62, "optB88-vdW": -2.13, "RPBE": -0.65, "range": "1.97 eV, 103% of their mean size (0.49 eV without RPBE)", "signs": "agree"}, "reaction_energy_eV": {"rev-vdW-DF2": 0.39, "r²SCAN+rVV10": 0.45, "optB88-vdW": 0.52, "RPBE": 1.09, "range": "0.70 eV, 114% of their mean size (0.13 eV without RPBE)", "signs": "agree"}, "rates": {"about": "By transition-state theory, at kT/h over the highest in free energy of the top and the two sides, with no tunnelling, diffusion or count of equivalent paths. Where two fragments meet, a constant is per site, and is to be multiplied by both coverages. The adsorbate's atoms vibrate harmonically on a rigid slab, with imaginary modes and those under 50 cm⁻¹ raised to that, which understates the entropy of what is loosely bound.", "°C": [200, 300, 400], "forward": {"rev-vdW-DF2_zero_point_change_to_the_top_eV": -0.12, "rev-vdW-DF2_prefactor_over_the_top_at_300_°C_per_s": "1.2e+12", "log10_rate_constant_per_s": {"rev-vdW-DF2": [3.0, 4.6, 5.8], "r²SCAN+rVV10": [1.8, 3.6, 4.9], "optB88-vdW": [2.2, 4.0, 5.2], "RPBE": [-3.8, -1.0, 1.0], "range": [6.8, 5.6, 4.8], "range_without_RPBE": [1.2, 1.0, 0.9]}}, "backward": {"rev-vdW-DF2_zero_point_change_to_the_top_eV": -0.05, "rev-vdW-DF2_prefactor_over_the_top_at_300_°C_per_s": "4.4e+12", "log10_rate_constant_per_s": {"rev-vdW-DF2": [7.0, 8.0, 8.7], "r²SCAN+rVV10": [6.4, 7.6, 8.3], "optB88-vdW": [7.6, 8.5, 9.2], "RPBE": [7.6, 8.5, 9.2], "range": [1.2, 0.9, 0.9], "range_without_RPBE": [1.2, 0.9, 0.9]}}, "from_the_gas": {"about": "Of an ideal gas that is trapped at every collision, and then either leaves or takes this step, on 15 sites a nm².", "collisions_per_site_and_s_at_10_Pa": [7400.0, 6700.0, 6200.0], "log10_chance_per_collision": {"rev-vdW-DF2": [0.0, 0.0, 0.0], "r²SCAN+rVV10": [0.0, 0.0, 0.0], "optB88-vdW": [0.0, 0.0, 0.0], "RPBE": [0.0, -0.2, -0.6], "range": [0.0, 0.2, 0.6], "range_without_RPBE": [0.0, 0.0, 0.0]}}}, "in_rev-vdW-DF2": {"apart": {"Al(EtCp)*": "Al to 2 Al and 2 Co", "Al*": "Al to 2 Al and 2 Co", "(EtCp)*": "C to 1 Co (×2); C to 1 Al and 1 Co"}, "along_the_path": {"before": {"eV_against_the_top_on_the_structures_mesh": -0.3, "parting_Al1–C16_Å": 2.15, "bonded": "Al to 2 Al and 2 Co; C to 1 Co"}, "top": {"eV_against_the_top_on_the_structures_mesh": 0.0, "parting_Al1–C16_Å": 2.63, "bonded": "Al to 2 Al and 2 Co; C to 1 Al; C to 1 Co"}, "after": {"eV_against_the_top_on_the_structures_mesh": -0.03, "parting_Al1–C16_Å": 3.08, "bonded": "Al to 2 Al and 2 Co; C to 1 Al and 1 Co; C to 1 Co"}}, "at_the_top": {"bonds_to_the_slab_Å": {"Al1–Co(s)": [2.26, 2.36], "Al1–Al(s)": [2.67, 2.83], "C10–Al(s)": [2.48], "C12–Co(s)": [2.15]}, "own_bonds_Å": {"C2–C6": 1.52, "C6–C9": 1.49, "C9–C10": 1.42, "C10–C12": 1.47, "C12–C14": 1.43, "C9–C16": 1.44, "C14–C16": 1.41}, "bader_charge_e": 0.38, "bader_charges_e": {"Al1": 0.95, "C2": 0.03, "C6": 0.03, "C9": -0.05, "C10": -0.28, "C12": -0.14, "C14": -0.08, "C16": -0.2}, "work_function_eV": {"clean": 5.0, "with_it": 3.94}, "d_band_centre_of_the_bonded_atoms_when_clean_eV": -0.72, "largest_move_of_a_slab_atom_Å": 0.19, "wavenumbers_cm-1": "37i 46 56 107 127 145 166 189 194 238 247 309 311 419 553 570 609 644 707 755 801 811 833 883 957 975 1020 1038 1044 1046 1143 1202 1228 1272 1309 1333 1357 1359 1381 1431 1443 1448 2525 2799 2926 2934 2989 3011 3031 3057 3116", "structure_Å": "Al1 0.00 0.00 1.66; C2 -1.74 -2.93 3.94; H3 -1.90 -2.49 4.94; H4 -1.67 -4.02 4.06; H5 -0.76 -2.58 3.57; C6 -2.86 -2.57 2.97; H7 -2.62 -3.06 1.98; H8 -3.81 -3.04 3.27; C9 -3.06 -1.11 2.74; C10 -4.15 -0.51 2.05; H11 -5.16 -0.98 1.97; C12 -3.94 0.94 2.04; H13 -4.78 1.64 2.17; C14 -2.72 1.18 2.73; H15 -2.32 2.17 2.97; C16 -2.18 -0.05 3.14; H17 -1.37 -0.17 3.87; Al(s) 1.93 -1.15 -0.05; Al(s) -1.46 1.29 -0.16; Co(s) -0.59 -1.11 -0.22; Co(s) 1.02 1.19 -0.10; Al(s) -2.98 -1.11 -0.04; Co(s) -3.89 1.23 -0.09"}}, "notes": ["No barrier was sought between the gas and its adsorbed state."], "run_times": ["a search for a fragment's poses with the learned potential PET-MAD (81 atoms): 832 s on 16 vCPUs (Intel Xeon).", "a search for a step's saddles with the learned potential PET-MAD (81 atoms): 1,783 s on 16 vCPUs (AMD EPYC).", "rev-vdW-DF2 search for a saddle and its ends in our DFT code, with the learned potential PET-MAD choosing the steps, 2 runs (81 atoms): 311 to 337 s each on 16 vCPUs (AMD EPYC).", "rev-vdW-DF2 relaxation of a slab in our DFT code (64 atoms): 17 s on 16 vCPUs (AMD EPYC).", "rev-vdW-DF2 single point on a slab in our DFT code, with a search for lower electronic states, 3 runs (64 to 81 atoms): 11 to 303 s each on 16 vCPUs (AMD EPYC).", "r²SCAN+rVV10 single point on a slab in our DFT code, with a search for lower electronic states, 2 runs (64 to 81 atoms): 66 to 208 s each on 16 vCPUs (AMD EPYC, Intel Xeon).", "optB88-vdW single point on a slab in our DFT code, with a search for lower electronic states, 2 runs (64 to 81 atoms): 23 to 30 s each on 16 vCPUs (AMD EPYC).", "RPBE single point on a slab in our DFT code, with a search for lower electronic states, 2 runs (64 to 81 atoms): 18 to 44 s each on 16 vCPUs (AMD EPYC).", "searches for saddles and their ends with a learned potential, and not DFT (81 atoms): 37 s on one shared H100.", "rev-vdW-DF2 force constants of an adsorbate by finite differences in our DFT code, 3 runs (81 atoms): 294 to 734 s each on 16 vCPUs (AMD EPYC, Intel Xeon)."]}